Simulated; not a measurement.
{"formula": "Zr2P", "space_group": "Pnma", "property": "Bader charges", "method": {"name": "r²SCAN, with Bader's analysis of the density", "program": "our DFT code", "known_error": "In our tests on over 100 crystals, our DFT code's and VASP's mean charges of an element differed by 0.01 e in the median, and by about 0.3 e at most, in perchlorates, where our DFT code's match a calculation with all the electrons."}, "notes": ["Sites are numbered by element in the order of the structure's list, and are given only where an element's atoms differ by 0.05 e or more.", "A Bader charge is not an oxidation state: in a salt it's usually smaller, and in an alloy it also counts how the atoms share the space.", "Our own script averages the atoms' charges, and gives any maximum of the density on a bond between two like atoms of a non-metal or metalloid to those atoms.", "Electrons between the atoms, as in an electride, count as an atom's unless the density has a maximum there."], "caution": "The crystal's structure or ground state is in some doubt; see the notes after the results.", "values": {"mean_charges_e": {"Zr": 0.97, "P": -1.95}, "charges_of_unlike_sites_e": {"Zr1": 1.14, "Zr2": 0.81}, "mean_basin_volumes_Å3": {"Zr": 16.9, "P": 22.4}}, "structure": {"cell": {"a": 7.034, "b": 3.666, "c": 8.733}, "sites": [["Zr", "4c", 0.0283, 0.25, 0.1713], ["Zr", "4c", 0.1441, 0.25, 0.5601], ["P", "4c", 0.2621, 0.25, 0.8548]], "relaxed_in": "r²SCAN", "starting_structure": "a calculated one from the Alexandria database"}, "ground_state": {"method": "r²SCAN", "program": "our DFT code", "energy_above_hull_meV_per_atom": 20, "magnetic_order": "none"}, "notes_on_the_results": {"notes": ["The remaining notes are on the crystal's structure and ground state.", "Another structure of this formula, one built by analogy with a form of Hf₂P, in space group Pnnm, lies 18 meV per atom below the crystal.", "Another structure of this formula, one from the Materials Project in space group Cmmm, lies 14 meV per atom below the crystal."]}, "run_times": {"this_property": ["Our DFT code, r²SCAN single point with Bader charges (12 atoms, 360 k-points): 36 s on 4 vCPUs (AMD EPYC)."]}}